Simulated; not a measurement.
{"formula": "SnGeS2", "space_group": "Pmm2", "property": "band gap", "method": {"name": "HSE06, without phonons or spin–orbit coupling, but for the values that name the coupling", "program": "dft", "known_error": "In our tests HSE06 closed several narrow gaps, of up to 0.3 eV, and an optical one of 0.75 eV. A zero can also be false where the real crystal has a lower symmetry."}, "notes": ["The calculation keeps the crystal's symmetry, so it could miss a gap that needs orbitals or charges to order, or atoms to pair."], "structure": {"cell": {"a": 3.832, "b": 5.663, "c": 4.286}, "sites": [["Sn", "1a", 0, 0, 0], ["Ge", "1d", 0.5, 0.5, 0.4846], ["S", "1b", 0, 0.5, 0.116], ["S", "1c", 0.5, 0, 0.5549]], "relaxed_in": "r²SCAN", "starting_structure": "a calculated one from the Alexandria database"}, "values": {"band_gap_eV": 0.0, "band_gap_with_spin_orbit_eV": 0.0}, "ground_state": {"method": "r²SCAN", "program": "dft", "energy_above_hull_meV_per_atom": 141, "band_gap_eV": 0.0, "band_gap_with_spin_orbit_eV": 0.0, "magnetic_order": "none"}, "notes_on_the_results": {"notes": ["The valence and conduction bands overlap, by at least 0.12 eV.", "When HSE06 is made self-consistent with spin–orbit coupling, any gap is still under 0.05 eV.", "The remaining notes are on the crystal's structure and ground state.", "Started from a learned potential's guess instead, DFT relaxes the crystal into another form, with space group Pmm2 and 26.66 Å³ per atom, which is 23 meV per atom lower.", "Another structure of this formula, one from OQMD in space group Pmc2_1, lies 105 meV per atom below the crystal."]}, "run_times": {"this_property": ["HSE06 single point with band energies (4 atoms, 245 k-points, bands at 7 k-points): 13 s on 16 vCPUs (Intel Xeon).", "HSE06+SOC single point with band energies (4 atoms, 245 k-points, bands at 3 k-points): 49 s on 16 vCPUs (Intel Xeon).", "Together these used 17 vCPU-minutes."]}}